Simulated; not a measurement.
{"formula": "VCu2Au3", "space_group": "P4/mmm", "property": "electric field gradients and quadrupole couplings", "method": {"name": "r²SCAN", "program": "dft", "known_error": "These runs use the DFT code's usual PAW data, as the ground state did."}, "notes": ["The gradients are for atoms at rest. Vzz is the tensor's principal value of largest size. A coupling is the size of eQVzz/h, for the isotope's tabulated quadrupole moment Q (Stone, IAEA, INDC(NDS)-0833, 2021). A site's number counts its element's sites in the structure's order.", "Spin–orbit coupling is left out, which can move the gradients at and beside Au. In our tests it moved some heavy elements' by next to nothing, and Bi's in Bi₂Se₃ by over half.", "The gradients are those of the magnetic state, whose order, uneven filling of the orbitals or slight distortion can give a site a gradient or an asymmetry that the structure's symmetry forbids. Where it makes a site's atoms differ, the largest is given. An NQR line leaves out the hyperfine field of that order, which would split it.", "The remaining notes are on the crystal's structure and ground state.", "r²SCAN can give a metal moments that are too large, or that the real one lacks, and can choose the wrong order."], "caution": "Some of these results are doubtful; see the notes after them.", "values": {"sites": {"V": {"Vzz_1e21_V_per_m2": -0.44, "asymmetry": 0.0, "isotope": "51V", "quadrupole_coupling_size_MHz": 0.556, "highest_NQR_line_MHz": 0.119}, "Cu": {"Vzz_1e21_V_per_m2": 0.65, "asymmetry": 0.0, "isotope": "63Cu", "quadrupole_coupling_size_MHz": 3.44, "highest_NQR_line_MHz": 1.72}, "Au1": {"Vzz_1e21_V_per_m2": 1.24, "asymmetry": 0.0, "Vzz_axis": "along c", "isotope": "197Au", "quadrupole_coupling_size_MHz": 16.4, "highest_NQR_line_MHz": 8.18}, "Au2": {"Vzz_1e21_V_per_m2": -1.33, "asymmetry": 0.0, "Vzz_axis": "along c", "isotope": "197Au", "quadrupole_coupling_size_MHz": 17.6, "highest_NQR_line_MHz": 8.79}}}, "structure": {"cell": {"a": 2.941, "c": 10.442}, "sites": [["V", "1a", 0, 0, 0], ["Cu", "2g", 0, 0, 0.3411], ["Au", "1d", 0.5, 0.5, 0.5], ["Au", "2h", 0.5, 0.5, 0.1785]], "relaxed_in": "r²SCAN", "starting_structure": "a calculated one from the Alexandria database"}, "ground_state": {"method": "r²SCAN", "program": "dft", "energy_above_hull_meV_per_atom": 22, "magnetic_order": "antiferromagnetic"}, "notes_on_the_results": {"notes": ["At Au1, a coarser mesh of k-points changes the gradient by 12%.", "At Au2, a coarser mesh of k-points changes the gradient by 5%.", "By Löwdin's projections in the DFT code, Au1's d orbitals hold 9.77 electrons, and dxy + dx²−y² − (dxz + dyz)/2 − dz² is −0.01, with z along the axis of Vzz; Au2's d orbitals hold 9.68 electrons, and dxy + dx²−y² − (dxz + dyz)/2 − dz² is +0.01, with z along the axis of Vzz. These counts move charge from anions to cations, so they compare only between sites with like neighbours, and to about 0.03 electron. A positive imbalance makes Vzz more positive, but uneven p orbitals, which aren't counted, often outweigh it.", "The gradient at Au1 and Au2 is less sure than the known error says. Those of linear gold(I) were 11 to 38% too small, and those of square-planar gold(III) up to 1.9 mm/s off, most of all where the measured one is near zero.", "At V and Cu, a coarser mesh of k-points may change the gradient by up to a quarter, or by 0.04 × 10²¹ V/m² where it is small.", "The remaining notes are on the crystal's structure and ground state.", "The crystal's relaxation moved far from the starting structure."]}, "run_times": {"this_property": ["r²SCAN single point with electric field gradients (12 atoms, 1,125 k-points, spin-polarised): 47 s on 16 vCPUs (Intel Xeon).", "r²SCAN single point with electric field gradients on a coarser k-mesh as a check (12 atoms, 576 k-points, spin-polarised): 60 s on 4 vCPUs (Intel Xeon).", "r²SCAN single point (12 atoms, 576 k-points, spin-polarised): 47 s on 16 vCPUs (Intel Xeon).", "Together these used 29 vCPU-minutes."]}}